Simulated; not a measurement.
{"formula": "CoSeO3·2H2O", "space_group": "P2_1/c", "property": "band gap", "method": {"name": "HSE06, without phonons or spin–orbit coupling", "program": "dft", "known_error": "In our tests on 44 magnetic insulators of 3d metals, HSE06 missed the measured gap, mostly an edge of absorption, by 0.7 eV on average, and was usually too wide."}, "notes": ["Whether the gap is direct is judged in the zone of the magnetic cell, which is twice as large as the crystal's primitive cell and folds its bands.", "Excitations within a partly filled d shell can absorb light far below this gap.", "The remaining notes are on the crystal's structure and ground state.", "r²SCAN+U can choose the wrong magnetic order, or give one to a crystal that really has none."], "values": {"band_gap_eV": 4.82, "gap_type": "direct", "least_direct_gap_eV": 4.82, "sizes_of_the_largest_moments_within_atomic_spheres_μB": {"Co": 2.63}}, "structure": {"cell": {"a": 6.511, "b": 8.72, "c": 9.29, "beta": 125.73}, "sites": [["Co", "4e", 0.1729, 0.1357, 0.0219], ["H", "4e", 0.0917, 0.1285, 0.6476], ["H", "4e", 0.3081, 0.0692, 0.629], ["H", "4e", 0.3057, 0.5173, 0.8009], ["H", "4e", 0.4344, 0.1462, 0.3775], ["Se", "4e", 0.2296, 0.656, 0.3372], ["O", "4e", 0.0841, 0.6694, 0.7649], ["O", "4e", 0.1412, 0.5963, 0.4706], ["O", "4e", 0.1662, 0.1396, 0.582], ["O", "4e", 0.4098, 0.0618, 0.2967], ["O", "4e", 0.4654, 0.2046, 0.0041]], "relaxed_in": "r²SCAN+U (U = 2.3 eV on Co)", "starting_structure": "a measured one from the Crystallography Open Database"}, "ground_state": {"method": "r²SCAN+U", "program": "dft", "energy_above_hull_meV_per_atom": 0, "band_gap_eV": 3.7, "magnetic_order": "antiferromagnetic"}, "run_times": {"this_property": ["HSE06 single point with band energies (88 atoms, 6 k-points, bands at 6 k-points, spin-polarised): 98 s on 32 vCPUs (AMD EPYC)."]}}